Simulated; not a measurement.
{"formula": "Tm2O2(CN2)", "space_group": "P-3m1", "property": "electric field gradients and quadrupole couplings", "method": {"name": "r²SCAN", "program": "our DFT code", "known_error": "In our tests on 74 crystals, 83 quadrupole couplings of various elements lay typically 10% from the measured ones, and within 25% four times in five, though small ones can be far off."}, "notes": ["The gradients are for atoms at rest. Vzz is the tensor's principal value of largest size. A coupling is the size of eQVzz/h, for the isotope's tabulated quadrupole moment Q (Stone, IAEA, INDC(NDS)-0833, 2021).", "Any hyperfine field from the 4f moments of Tm is left out.", "The remaining notes are on the crystal's structure and ground state.", "Tm is calculated as trivalent, with its 4f electrons held in the core, so their moment and levels are left out. Its PAW file is pslibrary's, regenerated with an added f projector that was set by agreement with VASP.", "The gap in r²SCAN is usually too narrow, but the 4f levels that are left out, above all Pr's and Tb's, can really lie inside a wide gap, and make the real one narrower still."], "structure": {"cell": {"a": 3.628, "c": 8.085}, "sites": [["Tm", "2d", "1/3", "2/3", 0.3242], ["C", "1a", 0, 0, 0], ["O", "2d", "1/3", "2/3", 0.6024], ["N", "2c", 0, 0, 0.1517]], "relaxed_in": "r²SCAN", "starting_structure": "a calculated one from the Materials Project"}, "values": {"sites": {"Tm": {"Vzz_1e21_V_per_m2": null}, "C": {"Vzz_1e21_V_per_m2": -4.26, "asymmetry": 0.0}, "O": {"Vzz_1e21_V_per_m2": -0.75, "asymmetry": 0.0, "isotope": "17O", "quadrupole_coupling_size_MHz": 0.466, "highest_NQR_line_MHz": 0.14}, "N": {"Vzz_1e21_V_per_m2": 1.56, "asymmetry": 0.0, "Vzz_axis": "along c (towards a neighbouring C)", "isotope": "14N", "quadrupole_coupling_size_MHz": 0.772, "highest_NQR_line_MHz": 0.579}}}, "ground_state": {"method": "r²SCAN", "program": "our DFT code", "energy_above_hull_meV_per_atom": 0, "magnetic_order_without_4f_moments": "none"}, "notes_on_the_results": {"notes": ["In 10²¹ V/m², Vzz comes out as +13.5 (asymmetry 0.00) at Tm. That isn't given as a value, since the 4f electrons are frozen as a round shell, which leaves out their own gradient.", "By Löwdin's projections, N's p orbital along the axis of Vzz holds 1.33 electrons, and the two across it 1.41 each on average. These counts move charge from anions to cations, so they compare only between sites with like neighbours, and to about 0.03 electron. In our tests an imbalance of under 0.2 electron followed the gradient poorly.", "The remaining notes are on the crystal's structure and ground state.", "An estimate puts this formula's other structure higher. It rests on a stored DFT result in VASP's r²SCAN, shifted by a fit to the scale of our DFT code's r²SCAN. Only the shift depends on a structure that a learned potential relaxed."]}, "run_times": {"this_property": ["Our DFT code, r²SCAN single point with electric field gradients (7 atoms, 500 k-points): 5 s on 4 vCPUs (AMD EPYC).", "Our DFT code, r²SCAN single point (7 atoms, 500 k-points): 3 s on 4 vCPUs (AMD EPYC).", "Together these used 32 vCPU-seconds."]}}